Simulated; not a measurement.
{"material": "amorphous Dy₂Si₂O₇ on GaN", "family": "amorphous insulators on GaN and silicon carbide", "design": {"channel": "GaN", "host": "Dy", "guest": "Si", "share": 0.5, "nitrogen": 0}, "what": "one periodic stack of amorphous Dy₂Si₂O₇ and GaN(0001), with two interfaces", "formula": "Dy20Ga120H18N120O79Si20", "method": "Quenched from the melt with the learned potential PET-MAD, and partly relaxed in r²SCAN (our DFT code) with the channel's inner planes held. The barriers use this stack's line-up, HSE06 edges for the channel, and dielectric-dependent PBE0 edges for the vibrating glass. The channel is two mirrored halves, whose backs are capped with hydrogen and face each other across a gap.", "check_against_measurements": {"summary": "Barriers for holes were compared with 18 photoemission values from three groups, mostly of simple oxides on GaN. A change of insulator within one group's values was 0.63 eV off, against 1.03 eV for predicting no change, but among the metal oxides alone it was hardly better than predicting no change. Barriers for electrons failed the same check (1.6 eV off, no better than no change), and oxynitrides, the interface's own dipole and the other properties are unchecked.", "properties": {"barrier for holes": {"bar": "missed, with an error in a change of 0.63 eV, where 0.5 was allowed and predicting no change gives 1.03", "least_change_taken_as_resolved": "0.65 eV"}}, "failed": {"barrier for electrons": "an error in a change of 1.63 eV, against a bar of 0.50 and 1.60 for predicting no change"}}, "known_limit": "Against 12 measured cases on GaN and SiC, ten of this method's conduction edges were within about 0.8 eV, as often high as low. MgO's was about 3 eV too low, and that of an oxide of Al and Ti 1.5 eV too high. So a change in the barrier for electrons between insulators was no better than predicting none. Where our DFT code holds a lanthanide's 4f shell in the core, it uses pslibrary's PAW files with an added f projector. That projector was set by agreement with VASP, so a repeat in VASP isn't wholly independent.", "caveats": ["The learned potential treated Dy as Y. DFT has Dy with its 4f shell in the core, so the edges leave out any 4f levels.", "By our own rule, a cell is partly crystallised if its cations' strongest Bragg peak is over half a perfect crystal's. Glassy ones have 0.15 to 0.4 of it, and some lie between.", "The hybrid's gaps of these glasses can miss those of real films by about 2 eV either way. Silica's is 9.9 eV against a measured 8.9 (Afanas'ev and Stesmans, 2000), and MgO's barriers on GaN are 2.3 eV for holes and 0.1 for electrons, against a measured 1.2 and 2.8 (Supardan and colleagues, 2019)."], "against_photoemission": "This very pair wasn't compared. In the check's SiO₂ on GaN, the barrier for holes is within 0.1 eV of the median of 2 series of measurements (whose values span 1.2 eV). This design may miss by another amount.", "quench_ps": 13.8, "partly_crystallised": false, "strongest_bragg_peak_of_the_cations": 0.163, "barriers_ev": {"electrons": 2.972, "holes": 1.133}, "r2scan_gap_at_one_k_point_ev": 1.973, "largest_force_left_ev_angstrom": 0.088, "structure_from_learned_potential": {"lattice_angstrom": [[9.567, 5.524, 0.0], [-9.567, 5.524, 0.0], [0.0, 0.0, 46.747]], "sites_fractional": [["Ga", 0.9921, 0.4979, 0.6027], ["Ga", 0.1629, 0.8324, 0.5973], ["Ga", 0.9897, 0.995, 0.5987], ["Ga", 0.1638, 0.3349, 0.5999], ["Ga", 0.3299, 0.6671, 0.5973], ["Ga", 0.3276, 0.1624, 0.5982], ["Ga", 0.4995, 0.5049, 0.599], ["Ga", 0.6649, 0.8351, 0.5992], ["Ga", 0.4973, 0.9986, 0.6012], ["Ga", 0.6598, 0.3334, 0.604], ["Ga", 0.8359, 0.668, 0.6003], ["Ga", 0.8354, 0.1702, 0.6021], ["N", 0.1596, 0.6622, 0.5865], ["N", 0.3338, 0.0007, 0.5851], ["N", 0.1608, 0.1648, 0.5873], ["N", 0.3306, 0.4983, 0.5857], ["N", 0.4967, 0.8352, 0.5856], ["N", 0.495, 0.3339, 0.5877], ["N", 0.6687, 0.6681, 0.5865], ["N", 0.8267, 0.0035, 0.5856], ["N", 0.6655, 0.1682, 0.5894], ["N", 0.8263, 0.4955, 0.5875], ["N", 0.9979, 0.8343, 0.5851], ["N", 0.998, 0.3352, 0.5868], ["Ga", 0.1648, 0.665, 0.5445], ["Ga", 0.3342, 0.0, 0.544], ["Ga", 0.1656, 0.1664, 0.5447], ["Ga", 0.3328, 0.4992, 0.5441], ["Ga", 0.5, 0.8345, 0.5443], ["Ga", 0.5006, 0.3337, 0.545], ["Ga", 0.6677, 0.6671, 0.5446], ["Ga", 0.8321, 0.0011, 0.5444], ["Ga", 0.667, 0.1672, 0.5461], ["Ga", 0.8324, 0.4988, 0.5456], ["Ga", 0.9993, 0.8332, 0.5439], ["Ga", 0.9992, 0.3337, 0.5451], ["N", 0.0, 0.5, 0.531], ["N", 0.1667, 0.8333, 0.531], ["N", 0.0, 0.0, 0.531], ["N", 0.1667, 0.3333, 0.531], ["N", 0.3333, 0.6667, 0.531], ["N", 0.3333, 0.1667, 0.531], ["N", 0.5, 0.5, 0.531], ["N", 0.6667, 0.8333, 0.531], ["N", 0.5, 0.0, 0.531], ["N", 0.6667, 0.3333, 0.531], ["N", 0.8333, 0.6667, 0.531], ["N", 0.8333, 0.1667, 0.531], ["Ga", 0.0, 0.5, 0.4891], ["Ga", 0.1667, 0.8333, 0.4891], ["Ga", 0.0, 0.0, 0.4891], ["Ga", 0.1667, 0.3333, 0.4891], ["Ga", 0.3333, 0.6667, 0.4891], ["Ga", 0.3333, 0.1667, 0.4891], ["Ga", 0.5, 0.5, 0.4891], ["Ga", 0.6667, 0.8333, 0.4891], ["Ga", 0.5, 0.0, 0.4891], ["Ga", 0.6667, 0.3333, 0.4891], ["Ga", 0.8333, 0.6667, 0.4891], ["Ga", 0.8333, 0.1667, 0.4891], ["N", 0.1667, 0.6667, 0.4754], ["N", 0.3333, 1.0, 0.4754], ["N", 0.1667, 0.1667, 0.4754], ["N", 0.3333, 0.5, 0.4754], ["N", 0.5, 0.8333, 0.4754], ["N", 0.5, 0.3333, 0.4754], ["N", 0.6667, 0.6667, 0.4754], ["N", 0.8333, 1.0, 0.4754], ["N", 0.6667, 0.1667, 0.4754], ["N", 0.8333, 0.5, 0.4754], ["N", 0.0, 0.8333, 0.4754], ["N", 1.0, 0.3333, 0.4754], ["Ga", 0.1667, 0.6667, 0.4335], ["Ga", 0.3333, 1.0, 0.4335], ["Ga", 0.1667, 0.1667, 0.4335], ["Ga", 0.3333, 0.5, 0.4335], ["Ga", 0.5, 0.8333, 0.4335], ["Ga", 0.5, 0.3333, 0.4335], ["Ga", 0.6667, 0.6667, 0.4335], ["Ga", 0.8333, 1.0, 0.4335], ["Ga", 0.6667, 0.1667, 0.4335], ["Ga", 0.8333, 0.5, 0.4335], ["Ga", 0.0, 0.8333, 0.4335], ["Ga", 1.0, 0.3333, 0.4335], ["N", 0.0, 0.5, 0.4198], ["N", 0.1667, 0.8333, 0.4198], ["N", 0.0, 0.0, 0.4198], ["N", 0.1667, 0.3333, 0.4198], ["N", 0.3333, 0.6667, 0.4198], ["N", 0.3333, 0.1667, 0.4198], ["N", 0.5, 0.5, 0.4198], ["N", 0.6667, 0.8333, 0.4198], ["N", 0.5, 0.0, 0.4198], ["N", 0.6667, 0.3333, 0.4198], ["N", 0.8333, 0.6667, 0.4198], ["N", 0.8333, 0.1667, 0.4198], ["Ga", 0.0, 0.5, 0.378], ["Ga", 0.1667, 0.8333, 0.378], ["Ga", 0.0, 0.0, 0.378], ["Ga", 0.1667, 0.3333, 0.378], ["Ga", 0.3333, 0.6667, 0.378], ["Ga", 0.3333, 0.1667, 0.378], ["Ga", 0.5, 0.5, 0.378], ["Ga", 0.6667, 0.8333, 0.378], ["Ga", 0.5, 0.0, 0.378], ["Ga", 0.6667, 0.3333, 0.378], ["Ga", 0.8333, 0.6667, 0.378], ["Ga", 0.8333, 0.1667, 0.378], ["N", 0.1667, 0.6667, 0.3643], ["N", 0.3333, 1.0, 0.3643], ["N", 0.1667, 0.1667, 0.3643], ["N", 0.3333, 0.5, 0.3643], ["N", 0.5, 0.8333, 0.3643], ["N", 0.5, 0.3333, 0.3643], ["N", 0.6667, 0.6667, 0.3643], ["N", 0.8333, 1.0, 0.3643], ["N", 0.6667, 0.1667, 0.3643], ["N", 0.8333, 0.5, 0.3643], ["N", 0.0, 0.8333, 0.3643], ["N", 1.0, 0.3333, 0.3643], ["H", 0.3333, 1.0, 0.3425], ["H", 0.1667, 0.1667, 0.3425], ["H", 0.3333, 0.5, 0.3425], ["H", 0.5, 0.8333, 0.3425], ["H", 0.6667, 0.6667, 0.3425], ["H", 0.6667, 0.1667, 0.3425], ["H", 0.8333, 0.5, 0.3425], ["H", 0.0, 0.8333, 0.3425], ["H", 1.0, 0.3333, 0.3425], ["Ga", 0.0048, 0.5018, 0.0033], ["Ga", 0.1632, 0.8285, 0.999], ["Ga", 0.0032, 0.0005, 0.0066], ["Ga", 0.1744, 0.3364, 0.0027], ["Ga", 0.3352, 0.6685, 0.9992], ["Ga", 0.3363, 0.1618, 0.9955], ["Ga", 0.5037, 0.4971, 0.999], ["Ga", 0.667, 0.8295, 0.0004], ["Ga", 0.5053, 0.0023, 0.0003], ["Ga", 0.6754, 0.3404, 0.9979], ["Ga", 0.8339, 0.667, 0.9981], ["Ga", 0.8435, 0.1765, 0.9973], ["N", 0.1723, 0.6693, 0.0145], ["N", 0.3344, 0.9971, 0.0121], ["N", 0.1727, 0.1666, 0.0134], ["N", 0.3398, 0.5048, 0.0137], ["N", 0.503, 0.8347, 0.0139], ["N", 0.5012, 0.3272, 0.0124], ["N", 0.6683, 0.6659, 0.0138], ["N", 0.835, 0.0031, 0.0116], ["N", 0.6738, 0.1693, 0.0122], ["N", 0.8386, 0.5051, 0.0142], ["N", 0.999, 0.8327, 0.0144], ["N", 0.0049, 0.3331, 0.0153], ["Ga", 0.1683, 0.6676, 0.0558], ["Ga", 0.3334, 0.0, 0.0545], ["Ga", 0.1698, 0.168, 0.0561], ["Ga", 0.3355, 0.5022, 0.0555], ["Ga", 0.4997, 0.8333, 0.0555], ["Ga", 0.5002, 0.332, 0.0543], ["Ga", 0.6669, 0.6659, 0.0552], ["Ga", 0.8318, 0.0008, 0.0556], ["Ga", 0.6679, 0.1678, 0.0546], ["Ga", 0.8331, 0.5005, 0.0555], ["Ga", 0.9995, 0.8308, 0.0561], ["Ga", 0.9999, 0.3328, 0.0563], ["N", 0.0, 0.5, 0.0692], ["N", 0.1667, 0.8333, 0.0692], ["N", 0.0, 0.0, 0.0692], ["N", 0.1667, 0.3333, 0.0692], ["N", 0.3333, 0.6667, 0.0692], ["N", 0.3333, 0.1667, 0.0692], ["N", 0.5, 0.5, 0.0692], ["N", 0.6667, 0.8333, 0.0692], ["N", 0.5, 0.0, 0.0692], ["N", 0.6667, 0.3333, 0.0692], ["N", 0.8333, 0.6667, 0.0692], ["N", 0.8333, 0.1667, 0.0692], ["Ga", 0.0, 0.5, 0.1111], ["Ga", 0.1667, 0.8333, 0.1111], ["Ga", 0.0, 0.0, 0.1111], ["Ga", 0.1667, 0.3333, 0.1111], ["Ga", 0.3333, 0.6667, 0.1111], ["Ga", 0.3333, 0.1667, 0.1111], ["Ga", 0.5, 0.5, 0.1111], ["Ga", 0.6667, 0.8333, 0.1111], ["Ga", 0.5, 0.0, 0.1111], ["Ga", 0.6667, 0.3333, 0.1111], ["Ga", 0.8333, 0.6667, 0.1111], ["Ga", 0.8333, 0.1667, 0.1111], ["N", 0.1667, 0.6667, 0.1248], ["N", 0.3333, 1.0, 0.1248], ["N", 0.1667, 0.1667, 0.1248], ["N", 0.3333, 0.5, 0.1248], ["N", 0.5, 0.8333, 0.1248], ["N", 0.5, 0.3333, 0.1248], ["N", 0.6667, 0.6667, 0.1248], ["N", 0.8333, 1.0, 0.1248], ["N", 0.6667, 0.1667, 0.1248], ["N", 0.8333, 0.5, 0.1248], ["N", 0.0, 0.8333, 0.1248], ["N", 1.0, 0.3333, 0.1248], ["Ga", 0.1667, 0.6667, 0.1667], ["Ga", 0.3333, 1.0, 0.1667], ["Ga", 0.1667, 0.1667, 0.1667], ["Ga", 0.3333, 0.5, 0.1667], ["Ga", 0.5, 0.8333, 0.1667], ["Ga", 0.5, 0.3333, 0.1667], ["Ga", 0.6667, 0.6667, 0.1667], ["Ga", 0.8333, 1.0, 0.1667], ["Ga", 0.6667, 0.1667, 0.1667], ["Ga", 0.8333, 0.5, 0.1667], ["Ga", 0.0, 0.8333, 0.1667], ["Ga", 1.0, 0.3333, 0.1667], ["N", 0.0, 0.5, 0.1804], ["N", 0.1667, 0.8333, 0.1804], ["N", 0.0, 0.0, 0.1804], ["N", 0.1667, 0.3333, 0.1804], ["N", 0.3333, 0.6667, 0.1804], ["N", 0.3333, 0.1667, 0.1804], ["N", 0.5, 0.5, 0.1804], ["N", 0.6667, 0.8333, 0.1804], ["N", 0.5, 0.0, 0.1804], ["N", 0.6667, 0.3333, 0.1804], ["N", 0.8333, 0.6667, 0.1804], ["N", 0.8333, 0.1667, 0.1804], ["Ga", 0.0, 0.5, 0.2222], ["Ga", 0.1667, 0.8333, 0.2222], ["Ga", 0.0, 0.0, 0.2222], ["Ga", 0.1667, 0.3333, 0.2222], ["Ga", 0.3333, 0.6667, 0.2222], ["Ga", 0.3333, 0.1667, 0.2222], ["Ga", 0.5, 0.5, 0.2222], ["Ga", 0.6667, 0.8333, 0.2222], ["Ga", 0.5, 0.0, 0.2222], ["Ga", 0.6667, 0.3333, 0.2222], ["Ga", 0.8333, 0.6667, 0.2222], ["Ga", 0.8333, 0.1667, 0.2222], ["N", 0.1667, 0.6667, 0.2359], ["N", 0.3333, 1.0, 0.2359], ["N", 0.1667, 0.1667, 0.2359], ["N", 0.3333, 0.5, 0.2359], ["N", 0.5, 0.8333, 0.2359], ["N", 0.5, 0.3333, 0.2359], ["N", 0.6667, 0.6667, 0.2359], ["N", 0.8333, 1.0, 0.2359], ["N", 0.6667, 0.1667, 0.2359], ["N", 0.8333, 0.5, 0.2359], ["N", 0.0, 0.8333, 0.2359], ["N", 1.0, 0.3333, 0.2359], ["H", 0.3333, 1.0, 0.2577], ["H", 0.1667, 0.1667, 0.2577], ["H", 0.3333, 0.5, 0.2577], ["H", 0.5, 0.8333, 0.2577], ["H", 0.6667, 0.6667, 0.2577], ["H", 0.6667, 0.1667, 0.2577], ["H", 0.8333, 0.5, 0.2577], ["H", 0.0, 0.8333, 0.2577], ["H", 1.0, 0.3333, 0.2577], ["O", 0.9872, 0.4891, 0.642], ["Si", 0.9128, 0.6923, 0.6709], ["O", 0.4277, 0.9281, 0.742], ["O", 0.0974, 0.9537, 0.8955], ["O", 0.2284, 0.9214, 0.839], ["O", 0.8622, 0.4452, 0.8058], ["O", 0.961, 0.1506, 0.8055], ["O", 0.8789, 0.6782, 0.6378], ["O", 0.3244, 0.1357, 0.6389], ["O", 0.6296, 0.3296, 0.6432], ["O", 0.9033, 0.2388, 0.746], ["O", 0.6396, 0.8193, 0.9605], ["O", 0.711, 0.8244, 0.7874], ["Dy", 0.29, 0.6223, 0.9035], ["O", 0.4253, 0.534, 0.9097], ["Si", 0.4618, 0.1978, 0.8831], ["O", 0.2724, 0.9451, 0.7833], ["O", 0.6205, 0.8038, 0.6369], ["Dy", 0.7113, 0.5148, 0.7333], ["O", 0.7715, 0.9171, 0.6869], ["O", 0.8982, 0.2215, 0.9583], ["Si", 0.1498, 0.1062, 0.8816], ["O", 0.1554, 0.7179, 0.9096], ["O", 0.7395, 0.8288, 0.8994], ["Si", 0.0159, 0.2514, 0.6598], ["Si", 0.3126, 0.971, 0.7501], ["Dy", 0.0725, 0.2306, 0.7276], ["O", 0.349, 0.1279, 0.7418], ["O", 0.0591, 0.6989, 0.6834], ["O", 0.3095, 0.1351, 0.9566], ["O", 0.0209, 0.7548, 0.8008], ["Dy", 0.7983, 0.4024, 0.8564], ["Dy", 0.8927, 0.7832, 0.8722], ["O", 0.1772, 0.3603, 0.7631], ["Dy", 0.5261, 0.9066, 0.699], ["O", 0.721, 0.3563, 0.9605], ["O", 0.3398, 0.698, 0.8575], ["Si", 0.9146, 0.9592, 0.6685], ["O", 0.1674, 0.8644, 0.7316], ["Dy", 0.4439, 0.3322, 0.665], ["O", 0.6472, 0.8919, 0.7337], ["Si", 0.8638, 0.5948, 0.8052], ["O", 0.4765, 0.6823, 0.6841], ["Dy", 0.0122, 0.3655, 0.7999], ["O", 0.8545, 0.6115, 0.7678], ["O", 0.0324, 0.3542, 0.6868], ["Si", 0.1582, 0.9034, 0.809], ["Dy", 0.3415, 0.3338, 0.9312], ["O", 0.0923, 0.4175, 0.9181], ["Si", 0.4104, 0.2808, 0.7272], ["O", 0.4246, 0.0432, 0.8966], ["Si", 0.0812, 0.1309, 0.8194], ["O", 0.3422, 0.6513, 0.6368], ["O", 0.1753, 0.3455, 0.963], ["Si", 0.758, 0.225, 0.7353], ["O", 0.1296, 0.2081, 0.903], ["O", 0.6931, 0.1411, 0.7037], ["O", 0.5267, 0.3048, 0.9095], ["O", 0.4972, 0.633, 0.8187], ["Dy", 0.1706, 0.5711, 0.6687], ["O", 0.511, 0.8358, 0.9145], ["O", 0.9525, 0.3368, 0.848], ["O", 0.1879, 0.8525, 0.6358], ["Si", 0.7797, 0.8835, 0.7212], ["Dy", 0.9452, 0.5916, 0.9333], ["O", 0.4794, 0.4014, 0.7517], ["Dy", 0.9505, 0.2446, 0.8883], ["O", 0.4414, 0.8354, 0.8104], ["O", 0.8324, 0.357, 0.901], ["O", 0.1562, 0.3344, 0.6402], ["O", 0.8001, 0.3816, 0.724], ["O", 0.4997, 0.4805, 0.9608], ["Dy", 0.4303, 0.9418, 0.8534], ["O", 0.2443, 0.549, 0.8078], ["O", 0.9308, 0.9945, 0.7354], ["Si", 0.1957, 0.8251, 0.6999], ["O", 0.5655, 0.2184, 0.8567], ["Dy", 0.663, 0.2094, 0.9281], ["O", 0.9193, 0.9583, 0.6348], ["O", 0.4659, 0.9943, 0.6413], ["O", 0.2952, 0.2848, 0.7059], ["O", 0.2913, 0.7535, 0.6978], ["Si", 0.6718, 0.7188, 0.8152], ["Dy", 0.3528, 0.4277, 0.789], ["Si", 0.0467, 0.3644, 0.9509], ["O", 0.5394, 0.3199, 0.7043], ["O", 0.1154, 0.7977, 0.9618], ["Dy", 0.5953, 0.9479, 0.775], ["O", 0.6546, 0.1563, 0.7622], ["Dy", 0.9056, 0.8321, 0.7691], ["O", 0.7644, 0.7357, 0.7297], ["Si", 0.6645, 0.9205, 0.8943], ["O", 0.7642, 0.8034, 0.8413], ["O", 0.7529, 0.0759, 0.9082], ["Si", 0.4905, 0.6691, 0.6508], ["Si", 0.3191, 0.9888, 0.649], ["O", 0.4902, 0.5235, 0.64], ["O", 0.7918, 0.5577, 0.6869], ["O", 0.8091, 0.6158, 0.9022], ["Si", 0.3731, 0.6777, 0.8245], ["O", 0.6165, 0.9389, 0.8633], ["O", 0.8684, 0.1967, 0.6426], ["Si", 0.5109, 0.8402, 0.9498], ["O", 0.082, 0.9988, 0.8022], ["O", 0.3606, 0.7087, 0.9592], ["Dy", 0.7838, 0.3454, 0.676], ["O", 0.2911, 0.9768, 0.6835], ["O", 0.3156, 0.1888, 0.8737], ["Dy", 0.6524, 0.6375, 0.929], ["O", 0.0477, 0.0798, 0.8537], ["O", 0.2346, 0.265, 0.8175], ["O", 0.8207, 0.6641, 0.9596], ["O", 0.5236, 0.9898, 0.9594], ["O", 0.0375, 0.4956, 0.9646], ["O", 0.8795, 0.6171, 0.842], ["Dy", 0.2343, 0.9284, 0.9274], ["O", 0.7042, 0.5944, 0.8058], ["O", 0.9581, 0.8511, 0.6817], ["O", 0.0205, 0.1236, 0.6775]]}, "structure_after_r2scan": {"lattice_angstrom": [[9.567, 5.524, 0.0], [-9.567, 5.524, 0.0], [0.0, 0.0, 46.747]], "sites_fractional": [["Ga", 0.9924, 0.4979, 0.6032], ["Ga", 0.1628, 0.8322, 0.5975], ["Ga", 0.9893, 0.9944, 0.5993], ["Ga", 0.1632, 0.3345, 0.6005], ["Ga", 0.3296, 0.6665, 0.5976], ["Ga", 0.3276, 0.1623, 0.5985], ["Ga", 0.4993, 0.5049, 0.5994], ["Ga", 0.6647, 0.8347, 0.5995], ["Ga", 0.4973, 0.9982, 0.6016], ["Ga", 0.6606, 0.3332, 0.6045], ["Ga", 0.8356, 0.6675, 0.6006], ["Ga", 0.8354, 0.17, 0.6025], ["N", 0.1598, 0.6623, 0.5866], ["N", 0.3341, 0.0008, 0.5853], ["N", 0.1604, 0.1644, 0.5876], ["N", 0.3303, 0.4978, 0.5858], ["N", 0.4963, 0.8348, 0.5858], ["N", 0.4954, 0.334, 0.588], ["N", 0.6684, 0.6679, 0.5867], ["N", 0.8269, 0.0032, 0.5859], ["N", 0.6655, 0.1678, 0.5895], ["N", 0.8267, 0.4955, 0.5877], ["N", 0.9976, 0.8341, 0.5853], ["N", 0.9979, 0.3349, 0.587], ["Ga", 0.1647, 0.6649, 0.5447], ["Ga", 0.3343, 0.0001, 0.5441], ["Ga", 0.1655, 0.1664, 0.5449], ["Ga", 0.3327, 0.4991, 0.5443], ["Ga", 0.4999, 0.8345, 0.5444], ["Ga", 0.5006, 0.3338, 0.5453], ["Ga", 0.6677, 0.6671, 0.5448], ["Ga", 0.8321, 0.0011, 0.5446], ["Ga", 0.667, 0.1672, 0.5463], ["Ga", 0.8325, 0.4988, 0.5458], ["Ga", 0.9992, 0.8333, 0.5441], ["Ga", 0.9993, 0.3338, 0.5453], ["N", 0.0, 0.5, 0.531], ["N", 0.1667, 0.8333, 0.531], ["N", 0.0, 0.0, 0.531], ["N", 0.1667, 0.3333, 0.531], ["N", 0.3333, 0.6667, 0.531], ["N", 0.3333, 0.1667, 0.531], ["N", 0.5, 0.5, 0.531], ["N", 0.6667, 0.8333, 0.531], ["N", 0.5, 0.0, 0.531], ["N", 0.6667, 0.3333, 0.531], ["N", 0.8333, 0.6667, 0.531], ["N", 0.8333, 0.1667, 0.531], ["Ga", 0.0, 0.5, 0.4891], ["Ga", 0.1667, 0.8333, 0.4891], ["Ga", 0.0, 0.0, 0.4891], ["Ga", 0.1667, 0.3333, 0.4891], ["Ga", 0.3333, 0.6667, 0.4891], ["Ga", 0.3333, 0.1667, 0.4891], ["Ga", 0.5, 0.5, 0.4891], ["Ga", 0.6667, 0.8333, 0.4891], ["Ga", 0.5, 0.0, 0.4891], ["Ga", 0.6667, 0.3333, 0.4891], ["Ga", 0.8333, 0.6667, 0.4891], ["Ga", 0.8333, 0.1667, 0.4891], ["N", 0.1667, 0.6667, 0.4754], ["N", 0.3333, 1.0, 0.4754], ["N", 0.1667, 0.1667, 0.4754], ["N", 0.3333, 0.5, 0.4754], ["N", 0.5, 0.8333, 0.4754], ["N", 0.5, 0.3333, 0.4754], ["N", 0.6667, 0.6667, 0.4754], ["N", 0.8333, 1.0, 0.4754], ["N", 0.6667, 0.1667, 0.4754], ["N", 0.8333, 0.5, 0.4754], ["N", 0.0, 0.8333, 0.4754], ["N", 1.0, 0.3333, 0.4754], ["Ga", 0.1667, 0.6667, 0.4335], ["Ga", 0.3333, 1.0, 0.4335], ["Ga", 0.1667, 0.1667, 0.4335], ["Ga", 0.3333, 0.5, 0.4335], ["Ga", 0.5, 0.8333, 0.4335], ["Ga", 0.5, 0.3333, 0.4335], ["Ga", 0.6667, 0.6667, 0.4335], ["Ga", 0.8333, 1.0, 0.4335], ["Ga", 0.6667, 0.1667, 0.4335], ["Ga", 0.8333, 0.5, 0.4335], ["Ga", 0.0, 0.8333, 0.4335], ["Ga", 1.0, 0.3333, 0.4335], ["N", 0.0, 0.5, 0.4198], ["N", 0.1667, 0.8333, 0.4198], ["N", 0.0, 0.0, 0.4198], ["N", 0.1667, 0.3333, 0.4198], ["N", 0.3333, 0.6667, 0.4198], ["N", 0.3333, 0.1667, 0.4198], ["N", 0.5, 0.5, 0.4198], ["N", 0.6667, 0.8333, 0.4198], ["N", 0.5, 0.0, 0.4198], ["N", 0.6667, 0.3333, 0.4198], ["N", 0.8333, 0.6667, 0.4198], ["N", 0.8333, 0.1667, 0.4198], ["Ga", 0.0, 0.5, 0.378], ["Ga", 0.1667, 0.8333, 0.378], ["Ga", 0.0, 0.0, 0.378], ["Ga", 0.1667, 0.3333, 0.378], ["Ga", 0.3333, 0.6667, 0.378], ["Ga", 0.3333, 0.1667, 0.378], ["Ga", 0.5, 0.5, 0.378], ["Ga", 0.6667, 0.8333, 0.378], ["Ga", 0.5, 0.0, 0.378], ["Ga", 0.6667, 0.3333, 0.378], ["Ga", 0.8333, 0.6667, 0.378], ["Ga", 0.8333, 0.1667, 0.378], ["N", 0.1667, 0.6667, 0.3643], ["N", 0.3333, 1.0, 0.3643], ["N", 0.1667, 0.1667, 0.3643], ["N", 0.3333, 0.5, 0.3643], ["N", 0.5, 0.8333, 0.3643], ["N", 0.5, 0.3333, 0.3643], ["N", 0.6667, 0.6667, 0.3643], ["N", 0.8333, 1.0, 0.3643], ["N", 0.6667, 0.1667, 0.3643], ["N", 0.8333, 0.5, 0.3643], ["N", 0.0, 0.8333, 0.3643], ["N", 1.0, 0.3333, 0.3643], ["H", 0.3333, 1.0, 0.3425], ["H", 0.1667, 0.1667, 0.3425], ["H", 0.3333, 0.5, 0.3425], ["H", 0.5, 0.8333, 0.3425], ["H", 0.6667, 0.6667, 0.3425], ["H", 0.6667, 0.1667, 0.3425], ["H", 0.8333, 0.5, 0.3425], ["H", 0.0, 0.8333, 0.3425], ["H", 1.0, 0.3333, 0.3425], ["Ga", 0.0054, 0.5014, 0.0029], ["Ga", 0.1632, 0.8281, 0.9989], ["Ga", 0.0039, 0.0005, 0.0061], ["Ga", 0.1744, 0.3361, 0.0022], ["Ga", 0.3352, 0.6685, 0.9992], ["Ga", 0.3362, 0.1611, 0.9954], ["Ga", 0.5032, 0.4956, 0.9986], ["Ga", 0.6669, 0.8284, 0.0004], ["Ga", 0.5061, 0.0018, 0.0003], ["Ga", 0.6762, 0.34, 0.9977], ["Ga", 0.8342, 0.6665, 0.9979], ["Ga", 0.8437, 0.1762, 0.9973], ["N", 0.1724, 0.6687, 0.0144], ["N", 0.3351, 0.9966, 0.0121], ["N", 0.1731, 0.1669, 0.0134], ["N", 0.3397, 0.5045, 0.0135], ["N", 0.5034, 0.8341, 0.014], ["N", 0.5019, 0.3268, 0.0124], ["N", 0.6679, 0.6646, 0.0136], ["N", 0.8351, 0.0025, 0.0116], ["N", 0.6743, 0.1689, 0.0123], ["N", 0.8395, 0.5047, 0.0141], ["N", 0.999, 0.8326, 0.0143], ["N", 0.0053, 0.3327, 0.0151], ["Ga", 0.1682, 0.6675, 0.0556], ["Ga", 0.3335, 1.0, 0.0543], ["Ga", 0.1698, 0.1681, 0.0558], ["Ga", 0.3355, 0.5021, 0.0552], ["Ga", 0.4997, 0.8333, 0.0554], ["Ga", 0.5003, 0.3319, 0.0542], ["Ga", 0.6667, 0.6656, 0.055], ["Ga", 0.8319, 0.0008, 0.0553], ["Ga", 0.668, 0.1678, 0.0545], ["Ga", 0.8333, 0.5005, 0.0553], ["Ga", 0.9993, 0.8309, 0.056], ["Ga", 0.0001, 0.3329, 0.0561], ["N", 0.0, 0.5, 0.0692], ["N", 0.1667, 0.8333, 0.0692], ["N", 0.0, 0.0, 0.0692], ["N", 0.1667, 0.3333, 0.0692], ["N", 0.3333, 0.6667, 0.0692], ["N", 0.3333, 0.1667, 0.0692], ["N", 0.5, 0.5, 0.0692], ["N", 0.6667, 0.8333, 0.0692], ["N", 0.5, 0.0, 0.0692], ["N", 0.6667, 0.3333, 0.0692], ["N", 0.8333, 0.6667, 0.0692], ["N", 0.8333, 0.1667, 0.0692], ["Ga", 0.0, 0.5, 0.1111], ["Ga", 0.1667, 0.8333, 0.1111], ["Ga", 0.0, 0.0, 0.1111], ["Ga", 0.1667, 0.3333, 0.1111], ["Ga", 0.3333, 0.6667, 0.1111], ["Ga", 0.3333, 0.1667, 0.1111], ["Ga", 0.5, 0.5, 0.1111], ["Ga", 0.6667, 0.8333, 0.1111], ["Ga", 0.5, 0.0, 0.1111], ["Ga", 0.6667, 0.3333, 0.1111], ["Ga", 0.8333, 0.6667, 0.1111], ["Ga", 0.8333, 0.1667, 0.1111], ["N", 0.1667, 0.6667, 0.1248], ["N", 0.3333, 1.0, 0.1248], ["N", 0.1667, 0.1667, 0.1248], ["N", 0.3333, 0.5, 0.1248], ["N", 0.5, 0.8333, 0.1248], ["N", 0.5, 0.3333, 0.1248], ["N", 0.6667, 0.6667, 0.1248], ["N", 0.8333, 1.0, 0.1248], ["N", 0.6667, 0.1667, 0.1248], ["N", 0.8333, 0.5, 0.1248], ["N", 0.0, 0.8333, 0.1248], ["N", 1.0, 0.3333, 0.1248], ["Ga", 0.1667, 0.6667, 0.1667], ["Ga", 0.3333, 1.0, 0.1667], ["Ga", 0.1667, 0.1667, 0.1667], ["Ga", 0.3333, 0.5, 0.1667], ["Ga", 0.5, 0.8333, 0.1667], ["Ga", 0.5, 0.3333, 0.1667], ["Ga", 0.6667, 0.6667, 0.1667], ["Ga", 0.8333, 1.0, 0.1667], ["Ga", 0.6667, 0.1667, 0.1667], ["Ga", 0.8333, 0.5, 0.1667], ["Ga", 0.0, 0.8333, 0.1667], ["Ga", 1.0, 0.3333, 0.1667], ["N", 0.0, 0.5, 0.1804], ["N", 0.1667, 0.8333, 0.1804], ["N", 0.0, 0.0, 0.1804], ["N", 0.1667, 0.3333, 0.1804], ["N", 0.3333, 0.6667, 0.1804], ["N", 0.3333, 0.1667, 0.1804], ["N", 0.5, 0.5, 0.1804], ["N", 0.6667, 0.8333, 0.1804], ["N", 0.5, 0.0, 0.1804], ["N", 0.6667, 0.3333, 0.1804], ["N", 0.8333, 0.6667, 0.1804], ["N", 0.8333, 0.1667, 0.1804], ["Ga", 0.0, 0.5, 0.2222], ["Ga", 0.1667, 0.8333, 0.2222], ["Ga", 0.0, 0.0, 0.2222], ["Ga", 0.1667, 0.3333, 0.2222], ["Ga", 0.3333, 0.6667, 0.2222], ["Ga", 0.3333, 0.1667, 0.2222], ["Ga", 0.5, 0.5, 0.2222], ["Ga", 0.6667, 0.8333, 0.2222], ["Ga", 0.5, 0.0, 0.2222], ["Ga", 0.6667, 0.3333, 0.2222], ["Ga", 0.8333, 0.6667, 0.2222], ["Ga", 0.8333, 0.1667, 0.2222], ["N", 0.1667, 0.6667, 0.2359], ["N", 0.3333, 1.0, 0.2359], ["N", 0.1667, 0.1667, 0.2359], ["N", 0.3333, 0.5, 0.2359], ["N", 0.5, 0.8333, 0.2359], ["N", 0.5, 0.3333, 0.2359], ["N", 0.6667, 0.6667, 0.2359], ["N", 0.8333, 1.0, 0.2359], ["N", 0.6667, 0.1667, 0.2359], ["N", 0.8333, 0.5, 0.2359], ["N", 0.0, 0.8333, 0.2359], ["N", 1.0, 0.3333, 0.2359], ["H", 0.3333, 1.0, 0.2577], ["H", 0.1667, 0.1667, 0.2577], ["H", 0.3333, 0.5, 0.2577], ["H", 0.5, 0.8333, 0.2577], ["H", 0.6667, 0.6667, 0.2577], ["H", 0.6667, 0.1667, 0.2577], ["H", 0.8333, 0.5, 0.2577], ["H", 0.0, 0.8333, 0.2577], ["H", 1.0, 0.3333, 0.2577], ["O", 0.9884, 0.4899, 0.6424], ["Si", 0.9102, 0.6905, 0.6712], ["O", 0.4257, 0.9411, 0.7398], ["O", 0.0881, 0.9469, 0.8955], ["O", 0.2279, 0.924, 0.8387], ["O", 0.8564, 0.4425, 0.805], ["O", 0.973, 0.1566, 0.8053], ["O", 0.8741, 0.6768, 0.6382], ["O", 0.3262, 0.1368, 0.6393], ["O", 0.6321, 0.3284, 0.6438], ["O", 0.9161, 0.2612, 0.7485], ["O", 0.6373, 0.8141, 0.9606], ["O", 0.7, 0.8383, 0.7884], ["Dy", 0.2869, 0.6193, 0.9037], ["O", 0.422, 0.5299, 0.9098], ["Si", 0.4589, 0.1905, 0.8841], ["O", 0.2725, 0.943, 0.7829], ["O", 0.6194, 0.8047, 0.6372], ["Dy", 0.71, 0.5151, 0.7338], ["O", 0.7677, 0.9142, 0.6874], ["O", 0.8967, 0.2196, 0.9581], ["Si", 0.1429, 0.1015, 0.8823], ["O", 0.1506, 0.7137, 0.91], ["O", 0.7357, 0.8235, 0.8992], ["Si", 0.0141, 0.2492, 0.6604], ["Si", 0.3053, 0.9744, 0.7493], ["Dy", 0.0697, 0.2278, 0.7284], ["O", 0.3352, 0.1307, 0.7425], ["O", 0.057, 0.697, 0.6832], ["O", 0.306, 0.131, 0.9568], ["O", 0.0211, 0.7513, 0.8018], ["Dy", 0.7916, 0.3941, 0.8547], ["Dy", 0.8867, 0.776, 0.872], ["O", 0.1822, 0.3539, 0.7633], ["Dy", 0.524, 0.9103, 0.6981], ["O", 0.7246, 0.3545, 0.9605], ["O", 0.333, 0.6919, 0.8578], ["Si", 0.9112, 0.9568, 0.6691], ["O", 0.1612, 0.8649, 0.7313], ["Dy", 0.4475, 0.333, 0.6652], ["O", 0.6335, 0.8849, 0.7334], ["Si", 0.8644, 0.595, 0.8041], ["O", 0.4741, 0.6837, 0.6842], ["Dy", 0.0088, 0.3621, 0.7975], ["O", 0.862, 0.6119, 0.7667], ["O", 0.0295, 0.3526, 0.6872], ["Si", 0.1575, 0.9015, 0.8085], ["Dy", 0.3388, 0.3274, 0.9301], ["O", 0.0893, 0.4149, 0.9174], ["Si", 0.4067, 0.2835, 0.7271], ["O", 0.4204, 0.0351, 0.8971], ["Si", 0.0899, 0.1317, 0.8189], ["O", 0.3402, 0.6504, 0.637], ["O", 0.1742, 0.3425, 0.9625], ["Si", 0.7649, 0.2303, 0.7366], ["O", 0.1185, 0.2001, 0.9038], ["O", 0.7058, 0.1434, 0.7052], ["O", 0.5284, 0.2986, 0.9103], ["O", 0.4963, 0.6331, 0.8199], ["Dy", 0.1717, 0.5697, 0.6695], ["O", 0.5096, 0.8328, 0.9144], ["O", 0.9463, 0.332, 0.8468], ["O", 0.1862, 0.8533, 0.636], ["Si", 0.7704, 0.8811, 0.722], ["Dy", 0.9393, 0.5842, 0.9328], ["O", 0.4812, 0.4036, 0.7516], ["Dy", 0.947, 0.2431, 0.8872], ["O", 0.4293, 0.828, 0.8106], ["O", 0.8304, 0.3548, 0.9004], ["O", 0.1544, 0.3327, 0.6407], ["O", 0.7976, 0.3822, 0.7244], ["O", 0.4953, 0.4734, 0.9606], ["Dy", 0.4254, 0.9368, 0.8535], ["O", 0.242, 0.5402, 0.808], ["O", 0.9175, 0.9945, 0.7371], ["Si", 0.1926, 0.8235, 0.7001], ["O", 0.5576, 0.2093, 0.8569], ["Dy", 0.6641, 0.2066, 0.9279], ["O", 0.9187, 0.9582, 0.6354], ["O", 0.4643, 0.9923, 0.6419], ["O", 0.2957, 0.2925, 0.7055], ["O", 0.2886, 0.7525, 0.6984], ["Si", 0.6692, 0.7312, 0.8153], ["Dy", 0.3564, 0.4257, 0.7892], ["Si", 0.0457, 0.3615, 0.9502], ["O", 0.5352, 0.3144, 0.7048], ["O", 0.1125, 0.7952, 0.962], ["Dy", 0.5768, 0.9434, 0.7742], ["O", 0.6615, 0.1572, 0.7634], ["Dy", 0.8898, 0.8264, 0.7714], ["O", 0.7564, 0.7345, 0.7312], ["Si", 0.6619, 0.9162, 0.8939], ["O", 0.7654, 0.8097, 0.8414], ["O", 0.7517, 0.0724, 0.9074], ["Si", 0.4894, 0.6695, 0.651], ["Si", 0.3179, 0.9884, 0.6493], ["O", 0.49, 0.5242, 0.6403], ["O", 0.7894, 0.5563, 0.6874], ["O", 0.8032, 0.6107, 0.9023], ["Si", 0.3669, 0.6716, 0.8247], ["O", 0.6112, 0.9321, 0.863], ["O", 0.8672, 0.1955, 0.643], ["Si", 0.5111, 0.8387, 0.9495], ["O", 0.079, 0.9941, 0.8015], ["O", 0.3601, 0.709, 0.9593], ["Dy", 0.7879, 0.3462, 0.6769], ["O", 0.2899, 0.9757, 0.6837], ["O", 0.3119, 0.1866, 0.8776], ["Dy", 0.6484, 0.633, 0.9288], ["O", 0.0529, 0.0826, 0.8531], ["O", 0.2485, 0.2568, 0.817], ["O", 0.8176, 0.6593, 0.9596], ["O", 0.5286, 0.9897, 0.9597], ["O", 0.0381, 0.4931, 0.9644], ["O", 0.8618, 0.6074, 0.8412], ["Dy", 0.2264, 0.9235, 0.927], ["O", 0.7197, 0.6254, 0.8017], ["O", 0.9551, 0.8488, 0.6823], ["O", 0.0168, 0.1211, 0.6783]]}, "definitions": "The barrier for holes is the channel's valence edge less the insulator's, and that for electrons is the insulator's conduction edge less the channel's. By our own rule, the glass's valence edge passes over one filled level for every 20 anions, which in oxides usually puts it 0.2 to 0.7 eV under the highest, and with nitrogen can put it further. Its conduction edge passes over up to as many empty levels that are spread over fewer than ten atoms.", "run_times": ["r²SCAN and HSE06 on the channel's crystal in our DFT code (4 atoms): 11 s on 16 vCPUs (Intel Xeon).", "melt, quench and vibrations of the glass with PET-MAD, 6 runs (110 atoms): 1,764 to 3,794 s each on 4 vCPUs (AMD EPYC).", "r²SCAN relaxation of the glass in our DFT code, 6 runs (110 atoms): 126 to 556 s each on 16 vCPUs (AMD EPYC, Intel Xeon).", "levels of the glass in our DFT code, once with HSE06 and twice with dielectric-dependent PBE0, 6 runs (110 atoms): 210 to 660 s each on 16 vCPUs (AMD EPYC, Intel Xeon).", "melt and quench of the insulator on the channel with PET-MAD, 10 runs (287 atoms): 1,273 to 1,642 s each on 16 vCPUs (AMD EPYC, Intel Xeon).", "r²SCAN relaxation of the stack in our DFT code, 10 runs (377 atoms): 651 to 1,443 s each on 16 vCPUs (Intel Xeon)."]}